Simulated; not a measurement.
{"formula": "Sc2Cu2Sb", "space_group": "P4/mbm", "property": "orbital make-up of the electronic states", "method": {"name": "r²SCAN, with Löwdin's projections of the states", "program": "our DFT code", "known_error": "In our tests on 61 crystals, our DFT code and VASP agreed within 0.05 eV on a centre and 1 point on a share nine times in ten, but another choice of orbitals often changes a share by 10 to 60% of itself, and typically moves a centre by 0.1 eV, or by 0.3 for an early metal's d and 0.7 for a metal's p."}, "notes": ["Our DFT code projects the states on free atoms' orbitals, made orthogonal by Löwdin's method, and our own script averages over energy, so counts and shares are approximate.", "A shell's centre is the mean energy of the middle 80% of its filled states, over all its element's atoms, and its marks are the means around their 10% and 90% points. Its count includes its share of the bonds, so a formally empty shell has one too.", "Energies are from the Fermi level, and states are counted down to −12 eV, or −17 for Sc 3d, Sb 5s and Sb 5p. A shell may have gaps between its marks, so its centre is a mean and needn't be a level. Weight in a distant band can pull a mark far out, and the centre too.", "Densities of states are of both spins, and are converged to about 5%, except beside narrow peaks and in dips. Those at the Fermi level are averaged over about 0.1 eV, so beside a steep edge they take in its tail.", "The rest of the states lies in shells that aren't named, such as most elements' outer s, or in no orbital, as between the atoms. Most metals' empty p shells aren't projected on, so their neighbours' counts and shares take in part of that weight.", "The d shell of Sc is wide enough to take in part of the neighbours' states, so its weight in the filled states and at the Fermi level can be too high.", "These states are calculated without spin–orbit coupling, which would split Sb 5p."], "values": {"filled_shells": {"Sc 3d": {"electrons_per_atom": 1.9, "centre_eV": -1.9, "lower_mark_eV": -5.1, "upper_mark_eV": -0.2}, "Cu 3d": {"electrons_per_atom": 9.7, "centre_eV": -3.51, "lower_mark_eV": -4.2, "upper_mark_eV": -2.6}, "Sb 5s": {"electrons_per_atom": 1.6, "centre_eV": -10.14, "lower_mark_eV": -11.0, "upper_mark_eV": -5.1}, "Sb 5p": {"electrons_per_atom": 4.0, "centre_eV": -3.58, "lower_mark_eV": -5.8, "upper_mark_eV": -1.0}}, "states_at_the_fermi_level_per_eV_per_atom": 0.34, "mean_states_per_eV_per_atom_in_ranges_from_the_fermi_level": {"−1.5 to 0 eV": 0.57, "−0.3 to 0 eV": 0.55, "0 to 0.3 eV": 0.31, "0 to 1.5 eV": 0.63}, "shares_at_the_fermi_level_percent": {"Sc 3d": 65, "Cu 3d": 6, "Sb 5p": 5, "Sb 5s": 1, "the rest": 23}, "states_at_the_fermi_level_per_eV_per_atom_of_its_element": {"Sc 3d": 0.55, "Cu 3d": 0.053, "Sb 5s": 0.009, "Sb 5p": 0.087}}, "structure": {"cell": {"a": 6.828, "c": 3.88}, "sites": [["Sc", "4g", 0.1667, 0.6667, 0], ["Cu", "4h", 0.3761, 0.8761, 0.5], ["Sb", "2b", 0, 0, 0.5]], "relaxed_in": "r²SCAN", "starting_structure": "a calculated one from the Alexandria database"}, "ground_state": {"method": "r²SCAN", "program": "our DFT code", "energy_above_hull_meV_per_atom": 85, "magnetic_order": "none"}, "notes_on_the_results": {"notes": ["Within 1.5 eV of the Fermi level the density of states, per eV and atom and averaged over about 0.1 eV, is highest (0.99) at the upper end of that range. Within 1.5 eV of the Fermi level it is lowest (0.31) at +0.20 eV."]}, "run_times": {"this_property": ["Our DFT code, r²SCAN single point with density of states (10 atoms, 225 k-points, 1,700-point k-mesh for the density of states): 14 s on 16 vCPUs (AMD EPYC)."]}}